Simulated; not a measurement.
{"formula": "CsNa2TcO4", "space_group": "I-42m", "property": "altermagnetism and spin splitting", "method": {"name": "r²SCAN", "program": "dft", "known_error": "Its classing of a given order agreed with a second analysis for all 137 antiferromagnets in our tests, so it is as sure as the calculated order and structure."}, "notes": ["These values belong to the calculated collinear order, which may well not be the real one, and another order would have others.", "In the calculated order, spins are opposed in all of the Tc–Tc pairs at 5.78 Å and in none at 5.99 Å. The real crystal's pattern can be another.", "The remaining notes are on the crystal's structure and ground state.", "r²SCAN can choose the wrong magnetic order, or give one to a crystal that really has none."], "caution": "The crystal's structure or ground state is in some doubt; see the notes after the results.", "structure": {"cell": {"a": 5.99, "c": 7.866}, "sites": [["Cs", "2a", 0, 0, 0], ["Na", "4d", 0, 0.5, 0.25], ["Tc", "2b", 0, 0, 0.5], ["O", "8i", 0.1752, 0.1752, 0.3628]], "relaxed_in": "r²SCAN", "starting_structure": "a calculated one from the Alexandria database"}, "values": {"is_altermagnet": false, "largest_spin_moment_within_a_sphere_μB": 0.92}, "ground_state": {"method": "r²SCAN", "program": "dft", "energy_above_hull_meV_per_atom": 50, "magnetic_order": "antiferromagnetic"}, "notes_on_the_results": {"notes": ["It isn't an altermagnet, since a translation takes one spin's atoms to the other's, which makes the two spins' bands the same at every k-point. None of the orders that were searched is one.", "The remaining notes are on the crystal's structure and ground state.", "Without a U, the gap in r²SCAN of a compound with moments on an open d shell can be several times too narrow."]}}